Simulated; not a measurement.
{"formula": "Hf3NbC4", "space_group": "R-3m", "property": "orbital make-up of the electronic states", "method": {"name": "r²SCAN, with Löwdin's projections of the states", "program": "our DFT code", "known_error": "In our tests on 61 crystals, our DFT code and VASP agreed within 0.05 eV on a centre and 1 point on a share nine times in ten, but another choice of orbitals often changes a share by 10 to 60% of itself, and typically moves a centre by 0.1 eV, or by 0.3 for an early metal's d and 0.7 for a metal's p."}, "notes": ["Our DFT code projects the states on free atoms' orbitals, made orthogonal by Löwdin's method, and our own script averages over energy, so counts and shares are approximate.", "A shell's centre is the mean energy of the middle 80% of its filled states, over all its element's atoms, and its marks are the means around their 10% and 90% points. Its count includes its share of the bonds, so a formally empty shell has one too.", "Energies are from the Fermi level, and states are counted down to −17 eV. A shell may have gaps between its marks, so its centre is a mean and needn't be a level. Weight in a distant band can pull a mark far out, and the centre too.", "Densities of states are of both spins, and are converged to about 5%, except beside narrow peaks and in dips. Those at the Fermi level are averaged over about 0.1 eV, so beside a steep edge they take in its tail.", "The rest of the states lies in shells that aren't named, such as most elements' outer s, or in no orbital, as between the atoms. Most metals' empty p shells aren't projected on, so their neighbours' counts and shares take in part of that weight.", "These states are calculated without spin–orbit coupling, which would split Hf 5d."], "structure": {"cell": {"a": 3.251, "c": 31.869}, "sites": [["Hf", "3a", 0, 0, 0], ["Hf", "6c", 0, 0, 0.2491], ["Nb", "3b", 0, 0, 0.5], ["C", "6c", 0, 0, 0.1267], ["C", "6c", 0, 0, 0.3756]], "relaxed_in": "r²SCAN", "starting_structure": "a calculated one, made by putting other elements into a structure from the Materials Project or the Crystallography Open Database and relaxing it with the learned potential PET-OMat"}, "values": {"filled_shells": {"Hf 5d": {"electrons_per_atom": 2.8, "centre_eV": null, "lower_mark_eV": null, "upper_mark_eV": -1.8}, "Nb 4d": {"electrons_per_atom": 3.8, "centre_eV": null, "lower_mark_eV": null, "upper_mark_eV": -1.4}, "C 2p": {"electrons_per_atom": 3.3, "centre_eV": -3.45, "lower_mark_eV": -5.4, "upper_mark_eV": -1.5}}, "states_at_the_fermi_level_per_eV_per_atom": 0.23, "mean_states_per_eV_per_atom_in_ranges_from_the_fermi_level": {"−1.5 to 0 eV": 0.18, "−0.3 to 0 eV": 0.21, "0 to 0.3 eV": 0.25, "0 to 1.5 eV": 0.25}, "shares_at_the_fermi_level_percent": {"Nb 4d": 37, "C 2p": 35, "Hf 5d": 25, "the rest": 4}, "states_at_the_fermi_level_per_eV_per_atom_of_its_element": {"Hf 5d": 0.15, "Nb 4d": 0.67, "C 2p": 0.16}}, "ground_state": {"method": "r²SCAN", "program": "our DFT code", "energy_above_hull_meV_per_atom": 5, "magnetic_order": "none"}, "notes_on_the_results": {"notes": ["Part of Hf 5d lies far down, among the s bands, which pull its lower mark down to −10.8 eV, and can pull its centre too, which comes out at −4.19 eV, so neither is given as a value.", "Part of Nb 4d lies far down, among the s bands, which pull its lower mark down to −9.8 eV, and can pull its centre too, which comes out at −4.29 eV, so neither is given as a value.", "Within 1.5 eV of the Fermi level the density of states, per eV and atom and averaged over about 0.1 eV, is highest (0.33) at +0.90 eV. Within 1.5 eV of the Fermi level it is lowest (0.13) at −0.80 eV."]}, "run_times": {"this_property": ["Our DFT code, r²SCAN single point with density of states (8 atoms, 13×13×13 k-mesh, 23×23×23 k-mesh for the density of states): 35 s on 16 vCPUs (AMD EPYC)."]}}